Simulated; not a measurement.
{"formula": "CdGeP2", "space_group": "I-42d", "property": "point defect", "of": {"defect": "Ge vacancy"}, "method": {"name": "HSE06 supercell at one k-point, with the atoms held where r²SCAN left them after a search in PBEsol, and corrected for its size", "program": "VASP 6.6.1, with our DFT code for the band gap and the permittivities, and pydefect 0.10.1 for the correction", "known_error": "This sort of defect wasn't checked systematically, but donors' levels deeper than 0.1 eV were 0.3 eV from measured ones on average, and anion vacancies' 0.5 eV."}, "notes": ["Charges from +4 to −4 were calculated, in a supercell of 48 atoms whose images lie 10.6 Å apart. There, at one mean-value k-point, away from Γ, VASP relaxed 55 defect structures with PBEsol, and then, with r²SCAN, the best at each charge that the defect held. A relaxation stops, often at its first step in the second functional, once it is predicted to gain under 4 meV more in the first or 8 meV in the second, and that gain is counted. One that runs out of steps may have up to 50 meV left. The size correction (after Kumagai and Oba) uses a static permittivity of 13.1 to 13.2 by axis.", "The remaining notes are on the crystal's structure and ground state.", "The gap in r²SCAN is typically 20 to 30% too narrow, by our tests."], "caution": "Some of these results are doubtful; see the notes after them.", "structure": {"cell": {"a": 5.762, "c": 10.826}, "sites": [["Cd", "4a", 0, 0, 0], ["Ge", "4b", 0, 0, 0.5], ["P", "8d", 0.2836, 0.25, 0.125]], "relaxed_in": "r²SCAN", "starting_structure": "a measured one from the Crystallography Open Database"}, "values": {"host_band_gap_eV": 1.67, "stable_charges": [2, 0, -1, -2], "further_charges_may_be_stable": true, "transition_levels": [{"charges": "+2/0", "above_valence_band_eV": 0.36, "below_conduction_band_eV": 1.31}, {"charges": "0/-1", "above_valence_band_eV": 1.59, "below_conduction_band_eV": 0.08}, {"charges": "-1/-2", "above_valence_band_eV": 1.59, "below_conduction_band_eV": 0.08}]}, "ground_state": {"method": "r²SCAN", "program": "our DFT code", "energy_above_hull_meV_per_atom": 0, "magnetic_order": "none"}, "notes_on_the_results": {"notes": ["VASP then ran HSE06 on seven of the defect's structures and on the perfect cell, with the atoms held. Those are the states that were stable in r²SCAN or might become so, and the hybrid hasn't tested any other charge. The valence-band top is the perfect cell's highest level, moved by r²SCAN's step from its k-point to the true top, and the gap of 1.7 eV is HSE06's by our DFT code.", "As the Fermi level rises through the gap, the defect's charge goes from +2 to 0, then −1, then −2. (+2/0) lies 0.36 eV above the valence-band top and 1.31 eV below the conduction-band bottom. It takes more than one electron at once, but there the charge +1 lies 0.08 eV higher, so near that a negative U isn't shown. (0/−1) lies 1.59 eV above the valence-band top and 0.08 eV below the conduction-band bottom. (−1/−2) lies 1.59 eV above the valence-band top and 0.08 eV below the conduction-band bottom.", "Counting from the valence-band top, the study from r²SCAN's energies, in the same gap, has (+2/0) at 0.31 eV; (0/−1) at 1.43 eV; (−1/−2) at 1.52 eV.", "At a charge of −2, one P atom nearby moves 1.8 Å towards the site, and then has 2 P at 2.22 Å and 1 Cd at 2.68 Å. At a charge of −1, with one unpaired electron and 66% of the atoms' spin on two Cd, one Ge and three P, one P atom nearby moves 2.3 Å, into the empty site, and then has 3 P at 2.20 to 2.26 Å. At a charge of 0, one P atom nearby moves 2.3 Å, into the empty site, and then has 3 P at 2.20 to 2.26 Å. At a charge of +2, one P atom nearby moves 2.2 Å, into the empty site, and then has 3 P at 2.20 to 2.24 Å.", "At a charge of −2 or above, the vacancy's holes can bond the anions around it in many ways. So further starting structures brought those anions together, or moved one towards the empty site. The most promising new structures, if any, were also relaxed in r²SCAN, and count where it finds them clearly lower. A still lower one isn't ruled out. That near the conduction-band bottom, and at so high a charge, (−1/−2) may not lie in the gap at all, given the error of the correction for the cell's size.", "At a charge of −1, 0 and +2 it has in effect become P on Ge's site beside a vacancy of P. No barrier to that change was calculated, so a plain vacancy may persist, with other levels. Only the nearest neighbours are listed, so longer bonds may be left out.", "The study in r²SCAN has these doubts, which the hybrid hasn't tested. With the Fermi level at the conduction-band bottom, Cd on Ge's site and a distant vacancy of Cd together cost 1.4 eV less, so there this vacancy may turn into such a pair.", "The charge −1 is stable by only 0.01 eV, which is within this method's error, so it may not be stable at all."]}, "run_times": {"this_property": ["Our DFT code, r²SCAN single point (8 atoms, 75 k-points): 8 s on 4 vCPUs (AMD EPYC).", "Our DFT code, HSE06 single point with band energies (8 atoms, 75 k-points, bands at 3 k-points): 48 s on 16 vCPUs (AMD EPYC).", "Our DFT code, r²SCAN single point with band energies (8 atoms, 5×5×5 k-mesh, bands at 4 k-points): 9 s on 4 vCPUs (AMD EPYC).", "Our DFT code, r²SCAN DFPT Γ-point phonons, permittivity and Born charges with their ground state (8 atoms, 147 k-points, 9×9×9 k-mesh for the density and further k-points of its own for the field's response): 41 s on 16 vCPUs (AMD EPYC).", "pydefect, finite-size charge corrections, 65 runs: 2 to 3 s each on 4 vCPUs, summing to 2.3 min.", "Its runs, timed or not, include those on the perfect crystal, and the semilocal search for the defect's structures."]}}